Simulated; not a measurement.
{"formula": "YbPtSi", "space_group": "Pnma", "property": "electric field gradients and quadrupole couplings", "method": {"name": "r²SCAN", "program": "dft", "known_error": "These runs use's own PAW data, which differ from the ground state's."}, "notes": ["The gradients are for atoms at rest. Vzz is the tensor's principal value of largest size.", "Spin–orbit coupling is left out, which can move the gradients at and beside Yb and Pt. In our tests it moved some heavy elements' by next to nothing, and Bi's in Bi₂Se₃ by over half.", "We haven't compared a gradient at Pt with measurement, so the known error doesn't cover it.", "The remaining notes are on the crystal's structure and ground state.", "r²SCAN binds trivalent Yb too weakly, by about 0.6 eV for each Yb atom beyond its usual error, and divalent YbCl₂ by 0.4, in our tests against measurement. It also puts Yb's filled 4f levels too high, which narrows the gap of a compound of divalent Yb or closes it."], "caution": "Some of these results are doubtful; see the notes after them.", "structure": {"cell": {"a": 6.995, "b": 4.293, "c": 7.28}, "sites": [["Yb", "4c", 0.0047, 0.25, 0.1968], ["Pt", "4c", 0.3035, 0.25, 0.9107], ["Si", "4c", 0.1833, 0.25, 0.5855]], "relaxed_in": "r²SCAN", "starting_structure": "a calculated one from the Materials Project"}, "values": {"sites": {"Yb": {"Vzz_1e21_V_per_m2": null}, "Pt": {"Vzz_1e21_V_per_m2": 19.1, "asymmetry": 0.25, "Vzz_axis": "towards a neighbouring Si"}, "Si": {"Vzz_1e21_V_per_m2": 2.75, "asymmetry": 0.05}}}, "ground_state": {"method": "r²SCAN", "program": "dft", "energy_above_hull_meV_per_atom": 0, "magnetic_order": "none"}, "notes_on_the_results": {"notes": ["In 10²¹ V/m², Vzz comes out as +6.07 (asymmetry 0.53) at Yb. That isn't given as a value, since the f shell may be partly filled, and this calculation can't be relied on for which of its orbitals are filled.", "By Löwdin's projections in the DFT code, Pt's d orbitals hold 8.93 electrons, and dxy + dx²−y² − (dxz + dyz)/2 − dz² is −0.02, with z along the axis of Vzz. These counts move charge from anions to cations, so they compare only between sites with like neighbours, and to about 0.03 electron. A positive imbalance makes Vzz more positive, but uneven p orbitals, which aren't counted, often outweigh it.", "The gradient at Pt is what is left of large parts that cancel.", "At Si, a coarser mesh of k-points may change the gradient by up to a quarter, or by 0.04 × 10²¹ V/m² where it is small.", "The remaining notes are on the crystal's structure and ground state.", "Spin–orbit coupling takes the ground state's density of states at the Fermi level from 0.94 to 1.89 per eV per atom. So large a change may come from a sharp peak, and is then unreliable."]}, "run_times": {"this_property": ["r²SCAN single point with electric field gradients (12 atoms, 882 k-points): 1.9 min on 4 vCPUs (Intel Xeon).", "r²SCAN single point with electric field gradients on a coarser k-mesh as a check (12 atoms, 400 k-points): 59 s on 4 vCPUs (Intel Xeon).", "r²SCAN single point (12 atoms, 432 k-points): 21 s on 16 vCPUs (AMD EPYC).", "Together these used 17 vCPU-minutes."]}}